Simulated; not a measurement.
{"material": "amorphous SiO₂/largely crystalline HfO₂ with an oxide layer of 75% Al and 25% Li", "family": "dipole layers between amorphous silica and largely crystalline hafnia", "design": {"dopant": "Al", "codopant": "Li", "share": 25}, "added_cations_1e14_per_cm2": {"Al": 5.44, "Li": 1.81}, "method": "Learned potentials made this structure. NEP89 quenched the two films, and PET-MAD relaxed them, and then, with every mass set to 25 u, melted the middle of the stack at 5000 K, held it at 3200 K for 4.5 ps, cooled it to 1400 K in 9 ps and then to 100 K, and relaxed it. r²SCAN at 500 eV (PAW, Γ point, dipole correction) then relaxed it for up to 12 steps, towards 0.12 eV/Å. Atoms tagged 0 stayed where the potentials put them, and those tagged 2 moved as one body. The undoped stacks' and crystalline oxides' values were calculated beforehand in the DFT code, with the same PAW files. A threshold shift is the vacuum step of a blank, which is the same stack with a layer of HfO₂, less this stack's.", "check_against_measurements": "This method missed its check: for six elements, differences between mean shifts were 0.32 V off, where 0.25 was allowed and predicting no change gives 0.44. That supports a large change's direction, and not its size. The other quantities are unchecked. Measured with Al alone, in other stacks: +40 mV for each 10¹⁴/cm² (Suarez-Segovia et al., IEEE Electron Device Letters), and +0.12 V for 0.56 nm of its oxide (Zheng et al., IEEE Transactions on Electron Devices, 2022). No measured shift was compared for Li.", "limits": "There is no silicon channel, gate metal or fixed charge, and the layer was put at the interface by hand. The potentials have no explicit long-range electrostatics. PET-MAD's energies favour large dipoles more than r²SCAN's do, so it probably exaggerates differences between layers. The slab's free faces can set its gap. The melt's height is fixed by an assumed volume for each oxide, which the added thickness mostly repeats.", "note": "This is one small glass. Its step scatters from glass to glass by 0.6 to 1.2 V, depending on the layer, so only the mean of many is a prediction. A state's shares are as the DFT code divides it among the atoms, and another division would give other shares.", "zero_of_the_shifts": "The blank only adds HfO₂ to HfO₂, which should shift nothing, yet its vacuum step lies 0.26 ± 0.05 V from that of the stack with no layer, for an unknown cause. So the zero of these shifts is unsure by about that much, and those from the blank were mostly more negative than the measured ones.", "threshold_shift_of_all_cells_V": {"mean": -0.305, "standard_error": 0.081, "cells": 128, "mean_from_the_stack_with_no_layer": -0.041}, "r2SCAN": {"vacuum_step_hafnia_less_silica_eV": -1.661, "slab_gap_eV": 3.052, "highest_filled_state_shares": {"Si": 0.04, "O": 0.94, "Hf": 0.0, "Al": 0.0, "Li": 0.02}, "lowest_empty_state_shares": {"Si": 0.0, "O": 0.47, "Hf": 0.53, "Al": 0.0, "Li": 0.0}, "threshold_shift_V": -0.191, "largest_force_left_eV_per_angstrom": 0.087, "dopants": {"Al": {"effective_coordination_number": 4.14, "oxygen_bond_angstrom": 1.801, "share_of_its_oxygens_on_Si": 0.26, "share_of_its_oxygens_on_Hf": 0.96}, "Li": {"effective_coordination_number": 2.83, "oxygen_bond_angstrom": 1.928, "share_of_its_oxygens_on_Si": 0.57, "share_of_its_oxygens_on_Hf": 0.43}}, "Si_O_Si_bridges": 43, "oxygens_on_one_Si": 10, "O_O_bonds": 0}, "structure_from_the_learned_potentials": {"cell_angstrom": [10.5, 10.5, 28.0], "elements": "Si Si Si O O O O O Si O O O O O O O O O Si O Si O O O Si O O O O O Si O Si O O Si Si O Si Si Si O O O Si O O O Si O O Si O Si Si O O O O O O O O Si O O O Si Si O Si Si Hf O O Hf Hf O Hf O O O O O O Hf O Hf O Hf Hf O O Hf Hf O O O O Hf O O Hf O O O O Hf Hf Hf O Hf O O O O O Hf O O O O O Hf O Hf Hf O Hf O O O Hf O Hf O O O O O Hf O O O Al Al Al Al Li Al O O Al Li O O O O O O O O", "tags": "101000110010010110110100101010110101100011110110011011010001100101011000122122212221121222221212122211121121112211112121112121221111222221211121111111111111111111", "positions_angstrom": [[4.761, 8.124, 11.251], [5.356, 6.507, 5.818], [5.468, 1.754, 9.146], [4.18, 5.397, 5.657], [1.628, 4.806, 5.585], [1.114, 8.47, 7.752], [4.675, 2.717, 10.112], [5.728, 4.421, 11.859], [8.049, 5.33, 6.03], [6.78, 2.412, 8.482], [10.036, 1.076, 12.75], [6.089, 2.103, 5.966], [2.906, 4.525, 7.881], [3.199, 3.686, 12.038], [0.042, 10.028, 5.953], [0.003, 5.257, 12.004], [4.875, 6.876, 12.242], [6.75, 5.894, 5.224], [2.833, 5.619, 9.078], [5.477, 9.34, 12.084], [1.043, 8.726, 6.16], [5.456, 7.985, 9.784], [2.514, 9.02, 5.6], [9.442, 9.755, 8.286], [0.161, 1.946, 9.499], [4.476, 9.098, 7.504], [3.229, 8.502, 10.961], [7.927, 3.803, 6.538], [1.745, 10.062, 12.447], [8.487, 1.21, 6.735], [0.23, 4.861, 10.43], [9.169, 1.709, 9.861], [0.017, 8.71, 8.91], [1.723, 5.405, 13.952], [3.513, 2.834, 5.944], [1.08, 1.025, 12.216], [8.609, 0.657, 13.335], [0.571, 7.324, 5.499], [4.574, 1.642, 6.317], [4.758, 7.742, 8.338], [4.399, 3.983, 11.036], [0.716, 3.462, 9.806], [5.982, 0.535, 10.129], [5.416, 1.372, 12.756], [0.358, 5.767, 5.938], [1.193, 1.256, 10.632], [0.732, 9.074, 10.286], [5.62, 6.753, 7.4], [9.351, 6.058, 8.464], [1.447, 5.841, 9.9], [9.263, 5.054, 9.707], [4.083, 9.208, 5.923], [4.008, 5.228, 10.099], [0.622, 6.26, 13.162], [9.804, 0.37, 7.157], [9.57, 7.461, 9.212], [4.896, 7.964, 5.199], [0.142, 5.61, 7.559], [4.504, 1.344, 7.922], [7.678, 0.278, 12.031], [6.649, 7.92, 15.495], [0.369, 1.413, 7.862], [4.37, 0.25, 5.499], [5.647, 5.63, 12.941], [9.456, 5.36, 5.203], [1.27, 7.526, 12.404], [3.315, 7.041, 8.504], [1.741, 8.76, 11.509], [6.069, 0.33, 11.755], [8.207, 6.273, 7.35], [3.06, 4.377, 6.258], [7.349, 2.369, 6.946], [8.3, 5.904, 14.978], [9.913, 5.009, 22.745], [6.416, 7.816, 22.8], [7.48, 9.62, 16.232], [1.166, 8.967, 22.37], [9.915, 10.259, 22.746], [8.164, 3.717, 22.374], [4.888, 5.937, 16.713], [1.165, 7.497, 20.979], [1.163, 4.973, 20.787], [2.914, 5.01, 22.741], [9.566, 4.401, 14.89], [8.332, 0.987, 17.114], [2.915, 1.134, 21.271], [7.848, 1.808, 14.267], [8.167, 8.966, 22.374], [6.412, 2.567, 22.801], [6.414, 1.13, 21.276], [1.164, 3.717, 22.369], [8.162, 2.246, 20.988], [1.448, 1.721, 17.944], [2.916, 6.383, 21.271], [8.298, 5.309, 18.521], [4.673, 10.223, 20.788], [6.021, 0.122, 15.283], [2.916, 7.82, 22.796], [4.67, 4.974, 20.789], [4.665, 3.717, 22.371], [2.766, 3.851, 18.551], [7.144, 4.236, 15.583], [10.401, 0.343, 17.473], [8.165, 7.496, 20.985], [10.115, 4.03, 17.683], [7.808, 3.39, 18.05], [8.164, 4.97, 20.791], [2.925, 3.864, 13.965], [2.601, 9.054, 16.145], [0.904, 3.299, 18.925], [4.667, 7.498, 20.983], [9.912, 1.131, 21.274], [3.82, 0.921, 18.56], [2.932, 0.604, 15.963], [1.04, 9.823, 15.022], [6.383, 5.919, 19.114], [8.164, 10.221, 20.791], [3.418, 2.271, 17.157], [6.414, 5.007, 22.748], [9.74, 1.46, 19.151], [2.887, 6.498, 19.125], [4.215, 8.649, 17.507], [1.163, 10.222, 20.787], [8.868, 3.035, 16.075], [9.918, 7.819, 22.797], [5.122, 9.996, 18.761], [4.668, 8.967, 22.372], [1.162, 2.246, 20.98], [1.172, 7.418, 18.44], [1.588, 7.308, 16.584], [6.76, 9.249, 17.979], [10.0, 6.423, 19.144], [6.416, 6.381, 21.275], [4.665, 2.248, 20.982], [9.914, 6.382, 21.273], [6.415, 10.257, 22.75], [2.916, 10.26, 22.74], [6.441, 1.083, 19.222], [2.913, 2.569, 22.795], [9.492, 9.123, 16.557], [4.482, 5.203, 18.598], [4.702, 5.081, 14.201], [9.915, 2.569, 22.798], [1.25, 9.392, 18.066], [5.962, 1.625, 14.412], [5.065, 7.614, 16.215], [1.536, 1.343, 15.08], [7.959, 1.76, 18.701], [8.133, 0.346, 9.952], [5.417, 4.346, 15.834], [2.193, 3.026, 15.648], [10.019, 7.095, 14.188], [10.109, 8.825, 14.898], [5.351, 9.147, 14.128], [3.947, 8.239, 14.985], [4.781, 2.751, 15.127], [10.409, 1.578, 15.815], [1.811, 1.926, 13.394], [8.377, 6.311, 16.897], [4.993, 3.602, 17.472], [8.751, 9.772, 14.202], [7.098, 6.058, 13.406]]}, "structure_after_r2SCAN": {"cell_angstrom": [10.5, 10.5, 28.0], "elements": "Si Si Si O O O O O Si O O O O O O O O O Si O Si O O O Si O O O O O Si O Si O O Si Si O Si Si Si O O O Si O O O Si O O Si O Si Si O O O O O O O O Si O O O Si Si O Si Si Hf O O Hf Hf O Hf O O O O O O Hf O Hf O Hf Hf O O Hf Hf O O O O Hf O O Hf O O O O Hf Hf Hf O Hf O O O O O Hf O O O O O Hf O Hf Hf O Hf O O O Hf O Hf O O O O O Hf O O O Al Al Al Al Li Al O O Al Li O O O O O O O O", "tags": "101000110010010110110100101010110101100011110110011011010001100101011000122122212221121222221212122211121121112211112121112121221111222221211121111111111111111111", "positions_angstrom": [[4.82, 7.96, 11.249], [5.356, 6.507, 5.818], [5.487, 1.708, 9.136], [4.18, 5.397, 5.657], [1.628, 4.806, 5.585], [1.114, 8.47, 7.752], [4.626, 2.616, 10.092], [5.757, 4.275, 11.761], [8.049, 5.33, 6.03], [6.78, 2.412, 8.482], [10.114, 0.819, 12.675], [6.089, 2.103, 5.966], [2.906, 4.525, 7.881], [3.205, 3.576, 12.018], [0.042, 10.028, 5.953], [0.057, 5.098, 11.982], [5.06, 6.748, 12.266], [6.75, 5.894, 5.224], [2.844, 5.612, 9.076], [5.48, 9.231, 12.036], [1.043, 8.726, 6.16], [5.497, 7.911, 9.77], [2.514, 9.02, 5.6], [9.442, 9.755, 8.286], [0.188, 1.899, 9.492], [4.476, 9.098, 7.504], [3.262, 8.225, 10.982], [7.927, 3.803, 6.538], [1.891, 9.941, 12.37], [8.487, 1.21, 6.735], [0.253, 4.796, 10.389], [9.204, 1.661, 9.886], [0.017, 8.71, 8.91], [1.815, 5.226, 13.915], [3.513, 2.834, 5.944], [1.155, 0.871, 12.145], [8.689, 0.376, 13.239], [0.571, 7.324, 5.499], [4.574, 1.642, 6.317], [4.758, 7.742, 8.338], [4.384, 3.894, 10.998], [0.747, 3.412, 9.765], [6.027, 0.457, 10.065], [5.532, 1.249, 12.682], [0.358, 5.767, 5.938], [1.248, 1.182, 10.577], [0.77, 8.98, 10.292], [5.62, 6.753, 7.4], [9.351, 6.058, 8.464], [1.448, 5.812, 9.888], [9.284, 5.037, 9.696], [4.083, 9.208, 5.923], [3.999, 5.179, 10.109], [0.7, 6.068, 13.134], [9.804, 0.37, 7.157], [9.556, 7.467, 9.201], [4.896, 7.964, 5.199], [0.142, 5.61, 7.559], [4.504, 1.344, 7.922], [7.742, 0.044, 11.932], [6.719, 7.582, 15.393], [0.369, 1.413, 7.862], [4.37, 0.25, 5.499], [5.756, 5.418, 12.904], [9.456, 5.36, 5.203], [1.256, 7.413, 12.427], [3.315, 7.041, 8.504], [1.789, 8.599, 11.491], [6.131, 0.185, 11.678], [8.207, 6.273, 7.35], [3.06, 4.377, 6.258], [7.349, 2.369, 6.946], [8.419, 5.538, 14.929], [10.046, 4.543, 22.662], [6.549, 7.35, 22.718], [7.561, 9.281, 16.115], [1.299, 8.501, 22.287], [10.048, 9.793, 22.663], [8.296, 3.25, 22.291], [5.005, 5.583, 16.657], [1.298, 7.031, 20.896], [1.296, 4.507, 20.704], [3.046, 4.543, 22.658], [9.702, 4.054, 14.863], [8.438, 0.611, 17.011], [3.048, 0.668, 21.188], [7.947, 1.504, 14.203], [8.3, 8.5, 22.291], [6.544, 2.1, 22.718], [6.547, 0.664, 21.193], [1.297, 3.251, 22.286], [8.295, 1.78, 20.905], [1.563, 1.322, 17.847], [3.048, 5.917, 21.188], [8.438, 4.899, 18.453], [4.806, 9.756, 20.705], [6.107, -0.185, 15.171], [3.048, 7.353, 22.713], [4.803, 4.508, 20.706], [4.798, 3.251, 22.288], [2.895, 3.45, 18.472], [7.248, 3.872, 15.497], [10.509, -0.035, 17.356], [8.298, 7.03, 20.902], [10.229, 3.618, 17.655], [7.918, 2.992, 17.963], [8.297, 4.504, 20.708], [2.986, 3.658, 13.95], [2.683, 8.703, 16.054], [1.05, 2.889, 18.856], [4.8, 7.032, 20.9], [10.045, 0.665, 21.191], [3.957, 0.534, 18.45], [3.027, 0.269, 15.845], [1.12, 9.483, 14.95], [6.515, 5.498, 19.059], [8.297, 9.755, 20.708], [3.545, 1.91, 17.059], [6.547, 4.541, 22.665], [9.844, 1.011, 19.067], [3.024, 6.088, 19.051], [4.29, 8.276, 17.42], [1.296, 9.756, 20.704], [8.966, 2.662, 15.993], [10.051, 7.353, 22.714], [5.226, 9.595, 18.678], [4.801, 8.501, 22.289], [1.295, 1.78, 20.897], [1.313, 7.018, 18.363], [1.73, 6.917, 16.52], [6.849, 8.879, 17.851], [10.146, 6.004, 19.064], [6.549, 5.915, 21.192], [4.798, 1.782, 20.899], [10.047, 5.916, 21.19], [6.548, 9.791, 22.667], [3.049, 9.794, 22.657], [6.575, 0.663, 19.144], [3.046, 2.103, 22.712], [9.558, 8.762, 16.436], [4.624, 4.798, 18.525], [4.818, 4.82, 14.15], [10.048, 2.103, 22.716], [1.343, 8.999, 17.974], [6.054, 1.349, 14.348], [5.144, 7.258, 16.13], [1.647, 1.065, 15.002], [8.078, 1.359, 18.609], [8.2, 0.257, 9.89], [5.53, 4.021, 15.766], [2.294, 2.73, 15.615], [10.072, 6.798, 14.171], [10.172, 8.528, 14.785], [5.465, 8.788, 14.038], [4.033, 7.899, 14.904], [4.855, 2.456, 15.062], [10.516, 1.236, 15.724], [1.866, 1.757, 13.343], [8.45, 5.921, 16.847], [5.133, 3.227, 17.396], [8.839, 9.477, 14.073], [7.241, 5.729, 13.351]]}, "run_times": ["melt and quench of 2 cells with the learned potential PET-MAD, 64 runs (162 atoms): 2,732 to 5,122 s each on 4 vCPUs (AMD EPYC, Intel Xeon).", "r²SCAN relaxation, 128 runs (162 atoms): 128 to 1,038 s each on 16 vCPUs (AMD EPYC, Intel Xeon).", "HSE06 single point, 4 runs (162 atoms): 562 to 957 s each on 16 vCPUs (AMD EPYC, Intel Xeon)."]}